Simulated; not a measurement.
{"formula": "C6H7BrN2O3Pb", "space_group": "P2_1/c", "property": "relaxed structure and formation energy", "method": {"name": "r²SCAN+rVV10", "program": "our DFT code", "known_error": "On molecular and organic crystals with hydrogen in our tests, none with a Hubbard U, it put 14 formation energies 0.1 eV per atom below their measured enthalpies, and made volumes 5% too small, on average. Its competing phases and elements may have used any of our builds. Put on one zero, their energies agreed within 0.13 meV per atom in nine of ten, but about one magnetic run in fifty ended in another state."}, "notes": ["The values with spin–orbit coupling rest on a further run, with no atom moved. All the others leave it out. In our tests on six compounds, our DFT code and VASP differed by 0.01 eV per atom on average in the coupling's effect on the formation energy.", "The hull is built from a list of measured and predicted phases of these elements, in the same method. Most of those were relaxed by a learned potential and then loosely by DFT, which in a few left the potential's cell as it was.", "Without spin–orbit coupling, which lowers free atoms of Tl, Pb, Bi and Po, the cohesive energy is too high.", "The formation energy leaves out zero-point energy, which matters with so much hydrogen.", "An organic compound can lie far above the hull and still keep, since its bonds change only over high barriers.", "The groups are judged by their atoms' distances, and leave out bonds to metals.", "A label such as C1 counts that element's sites, in the structure's order.", "The formation energy is relative to fcc Pb, graphite, O₂ molecules, N₂ molecules, H₂ molecules and solid Br₂.", "Our list of phases has no other structure of this formula, so none was compared.", "The gap in r²SCAN+rVV10 is typically 20 to 30% too narrow, by our tests."], "caution": "Some of these results are doubtful; see the notes after them.", "structure": {"cell": {"a": 7.499, "b": 6.69, "c": 18.807, "beta": 96.97}, "sites": [["Pb", "4e", 0.2022, 0.2328, 0.2174], ["C", "4e", 0.038, 0.0861, 0.8611], ["C", "4e", 0.132, 0.2306, 0.393], ["C", "4e", 0.1467, 0.1944, 0.4662], ["C", "4e", 0.2732, 0.5665, 0.877], ["C", "4e", 0.2844, 0.6065, 0.9505], ["C", "4e", 0.3624, 0.7054, 0.4829], ["O", "4e", 0.0187, 0.0704, 0.7929], ["O", "4e", 0.0185, 0.039, 0.0981], ["O", "4e", 0.2337, 0.5459, 0.1387], ["N", "4e", 0.1979, 0.1002, 0.3492], ["N", "4e", 0.2223, 0.0276, 0.4943], ["H", "4e", 0.0954, 0.1992, 1.0023], ["H", "4e", 0.237, -0.0262, 0.5867], ["H", "4e", 0.2574, 0.6191, 0.5047], ["H", "4e", 0.3263, 0.6711, 0.8406], ["H", "4e", 0.3149, 0.6554, 0.1542], ["H", "4e", 0.4208, 0.6147, 0.4436], ["H", "4e", 0.4647, 0.7384, 0.5279], ["Br", "4e", 0.491, 0.5616, 0.6885]], "relaxed_in": "r²SCAN+rVV10", "before_relaxation": {"source": "a measured one from the Crystallography Open Database", "space_group": "P2_1/c", "cell": {"a": 7.549, "b": 6.677, "c": 19.335, "beta": 92.88}, "sites": [["Pb", "4e", 0.2067, 0.209, 0.2174], ["C", "4e", 0.025, 0.0994, 0.8587], ["C", "4e", 0.1189, 0.2178, 0.389], ["C", "4e", 0.1373, 0.1895, 0.4598], ["C", "4e", 0.2588, 0.5805, 0.8721], ["C", "4e", 0.2783, 0.6113, 0.9431], ["C", "4e", 0.3627, 0.7042, 0.4749], ["O", "4e", 0.0113, 0.0867, 0.7933], ["O", "4e", 0.0336, 0.0254, 0.1016], ["O", "4e", 0.2789, 0.5006, 0.1318], ["N", "4e", 0.1818, 0.0835, 0.3455], ["N", "4e", 0.2181, 0.0272, 0.4872], ["H", "4e", 0.0925, 0.2146, 0.9891], ["H", "4e", 0.2519, 0.0037, 0.5886], ["H", "4e", 0.2859, 0.6483, 0.5079], ["H", "4e", 0.3006, 0.6771, 0.8423], ["H", "4e", 0.3172, 0.6189, 0.1392], ["H", "4e", 0.3818, 0.6076, 0.4392], ["H", "4e", 0.4743, 0.7391, 0.4977], ["Br", "4e", 0.4911, 0.5855, 0.6924]]}}, "values": {"formation_energy_eV_per_atom": -0.468, "energy_above_hull_meV_per_atom": 172, "cohesive_energy_eV_per_atom": 4.73, "band_gap_eV": 2.2, "gap_is_direct": true, "least_direct_gap_eV": 2.2, "density_g_per_cm3": 3.14, "volume_Å3_per_atom": 11.71, "magnetic_order": "none", "formation_energy_with_spin_orbit_eV_per_atom": -0.452, "band_gap_with_spin_orbit_eV": 2.16, "least_direct_gap_with_spin_orbit_eV": 2.16, "covalent_groups_of_non_metals_per_formula_unit": {"C6H5N2O2": 1, "H2O": 1}, "dimensions_of_bonding": 2, "is_polar": false, "nearest_neighbours_Å": {"O–H": 0.97, "C–H": 1.09, "C–O": 1.24, "C–N": 1.33, "H–Br": 2.35, "Pb–O": 2.47}, "neighbours": {"Pb": "4 O at 2.47 to 2.80 Å, 1 N at 2.64 Å and 2 Br at 3.02 and 3.05 Å", "C1": "2 O at 1.24 and 1.28 Å (124° apart) and 1 C at 1.50 Å", "C2 and C5": "1 N at 1.34 Å and 2 C at 1.39 to 1.50 Å", "C3 and C4": "1 H at 1.09 Å, 1 N at 1.33 Å and 1 C at 1.39 to 1.40 Å (N–C–C 121°)", "C6": "3 H at 1.09 Å and 1 C at 1.49 Å", "O1": "1 C at 1.28 Å and 2 Pb at 2.47 and 2.61 Å", "O2": "1 C at 1.24 Å and 1 Pb at 2.80 Å (C–O–Pb 89°)", "O3": "2 H at 0.97 and 0.99 Å (108° apart) and 1 Pb at 2.59 Å", "N1": "2 C at 1.33 and 1.34 Å (119° apart) and 1 Pb at 2.64 Å", "N2": "2 C at 1.33 and 1.34 Å (119° apart)", "H1, H3, H4, H6 and H7": "1 C at 1.09 Å", "H2": "1 O at 0.99 Å, facing 1 N at 1.76 Å (O–H···N 174°)", "H5": "1 O at 0.97 Å, facing 1 Br at 2.35 Å (O–H···Br 175°)", "Br": "1 H at 2.35 Å (bonded to another atom) and 2 Pb at 3.02 and 3.05 Å (Pb–Br–Pb 134°)"}, "shortest_distances_of_other_pairs_Å": {"Pb–C": 3.05}, "lowest_mixture_of_other_formulas": [{"formula": "NH4CH2O2N", "space_group": "Ibam", "share_of_atoms": 0.55, "formation_energy_eV_per_atom": -0.731, "structure_is_from": "the Materials Project"}, {"formula": "C", "share_of_atoms": 0.25}, {"formula": "Pb(OH)Br", "space_group": "Pnma", "share_of_atoms": 0.2, "formation_energy_eV_per_atom": -1.195, "structure_is_from": "the Materials Project"}], "energy_above_that_mixture_meV_per_atom": 172}, "measured": ["Measured at an unlisted temperature: a = 7.549 Å, b = 6.677 Å, c = 19.335 Å and β = 92.88° (Yang et al., Acta Crystallographica E, 2012; COD 2236508). The relaxed volume is 3.8% smaller. In the measured cell, the relaxed fractional coordinates put the farthest atom 0.59 Å from its measured place.", "Measured: volume 12.17 Å³/atom (296 K, diffraction)."], "notes_on_the_results": {"notes": ["DFT reaches this structure both by itself and after a learned potential has taken the relaxation's first steps. No distortion of lower symmetry was looked for, except any that an order of spins or orbitals brings, so the crystal may be unstable against one.", "The crystal's relaxation moved far from the starting structure.", "Through its 4 O, 1 N and 2 Br, Pb shares corners with 4 Pb. That count leaves out C.", "The strongest bonds, judged by their lengths, form layers, and the shortest contact between those is N–H at 1.76 Å. Between atoms other than H it is O–N at 2.75 Å.", "No moments survive from a start with parallel spins.", "The band gap is direct, at Γ."]}, "run_times": {"relaxation_and_ground_state": ["The learned potential PET-MAD, first guess at the structure, which DFT may not use (80 atoms): 55 s on 4 vCPUs (AMD EPYC).", "Our DFT code, r²SCAN+rVV10 single point, 3 runs (80 atoms): from 8 s (9 k-points) to 18 s (12 k-points, spin-polarised) on 16 vCPUs (AMD EPYC), summing to 44 s.", "Our DFT code, r²SCAN+rVV10 relaxation, 4 runs (80 atoms): from 22 s (50 k-points, 2 steps) to 50 s (12 k-points, 14 steps) on 16 vCPUs (AMD EPYC), summing to 2.4 min.", "Our DFT code, r²SCAN+rVV10 single point with band energies, 3 runs (80 atoms, 12 k-points): from 13 s (bands at 10 k-points) to 24 s (bands at 40 k-points) on 16 vCPUs (AMD EPYC), summing to 55 s.", "Our DFT code, r²SCAN+rVV10+SOC single point with band energies (80 atoms, 9 k-points, bands at 14 k-points): 44 s on 16 vCPUs (AMD EPYC).", "Together these used 80 vCPU-minutes."]}}